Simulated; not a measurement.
{"formula": "C10H8N6", "space_group": "P2_1/c", "property": "orbital make-up of the electronic states", "method": {"name": "r²SCAN+rVV10, with Löwdin's projections of the states", "program": "our DFT code", "known_error": "In our tests on 61 crystals, our DFT code and VASP agreed within 0.05 eV on a centre and 1 point on a share nine times in ten, but another choice of orbitals often changes a share by 10 to 60% of itself, and typically moves a centre by 0.1 eV, or by 0.3 for an early metal's d and 0.7 for a metal's p."}, "notes": ["Our DFT code projects the states on free atoms' orbitals, made orthogonal by Löwdin's method, and our own script averages over energy, so counts and shares are approximate.", "A shell's centre is the mean energy of the middle 80% of its filled states, over all its element's atoms, and its marks are the means around their 10% and 90% points. Its count includes its share of the bonds, so a formally empty shell has one too.", "Energies are from the valence-band top, and states are counted down to −12 eV. A shell may have gaps between its marks, so its centre is a mean and needn't be a level. Weight in a distant band can pull a mark far out, and the centre too.", "The shares of the highest filled and the lowest empty state are means over any states that are degenerate with them. Those within 0.3 eV can differ, since a flatter band nearby can outweigh that state.", "The rest of the states lies in shells that aren't named, such as most elements' outer s, or in no orbital, as between the atoms.", "The remaining notes are on the crystal's structure and ground state.", "In a crystal of molecules, the gap in r²SCAN+rVV10 was typically 35 to 45% narrower than by G₀W₀ in our tests."], "caution": "Some of these results are doubtful; see the notes after them.", "structure": {"cell": {"a": 6.979, "b": 5.158, "c": 12.932, "beta": 100.56}, "sites": [["C", "4e", 0.0095, 0.1017, 0.4631], ["C", "4e", 0.0732, 0.5839, 0.6526], ["C", "4e", 0.1241, 0.1223, 0.8653], ["C", "4e", 0.3498, 0.7217, 0.0815], ["C", "4e", 0.4377, 0.0138, 0.6313], ["H", "4e", 0.1679, 0.0479, 0.2026], ["H", "4e", 0.2314, 0.0181, 0.831], ["H", "4e", 0.3654, 0.7211, -0.0008], ["H", "4e", 0.4256, 0.6101, 0.6209], ["N", "4e", 0.1456, 0.7409, 0.0898], ["N", "4e", 0.1748, 0.1828, 0.437], ["N", "4e", 0.506, 0.2, 0.6714]], "relaxed_in": "r²SCAN+rVV10", "starting_structure": "a measured one from the Crystallography Open Database"}, "values": {"filled_shells": {"C 2p": {"electrons_per_atom": 2.6, "centre_eV": -5.99, "lower_mark_eV": -10.3, "upper_mark_eV": -1.6}, "H 1s": {"electrons_per_atom": 0.7, "centre_eV": -6.87, "lower_mark_eV": -10.1, "upper_mark_eV": -4.1}, "N 2p": {"electrons_per_atom": 3.4, "centre_eV": -4.56, "lower_mark_eV": -9.6, "upper_mark_eV": -2.0}}, "shares_within_0.3_eV_of_the_valence_band_top_percent": {"C 2p": 81, "N 2p": 18, "the rest": 1}, "shares_within_0.3_eV_of_the_conduction_band_bottom_percent": {"N 2p": 47, "C 2p": 46, "H 1s": 1, "the rest": 5}, "shares_of_the_highest_filled_state_percent": {"C 2p": 80, "N 2p": 19, "the rest": 1}, "shares_of_the_lowest_empty_state_percent": {"N 2p": 48, "C 2p": 45, "H 1s": 1, "the rest": 6}}, "ground_state": {"method": "r²SCAN+rVV10", "program": "our DFT code", "energy_above_hull_meV_per_atom": 273, "magnetic_order": "none"}, "notes_on_the_results": {"notes": ["What a shell has below the lowest energy that is counted, as in the 2s bands of N, O and F, is left out, so its count can be short. That limit may run through a band here, so the marks and centres of C 2p and H 1s may depend on it.", "The remaining notes are on the crystal's structure and ground state.", "Its volume ends 7% smaller than in the measured structure from which it began. The calculation leaves out thermal and zero-point expansion."]}, "run_times": {"this_property": ["Our DFT code, r²SCAN+rVV10 single point with density of states (48 atoms, 60 k-points, 440-point k-mesh for the density of states): 76 s on 16 vCPUs (Intel Xeon)."]}}